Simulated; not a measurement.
{"formula": "PbI2", "space_group": "P6_3mc", "property": "electric field gradients and quadrupole couplings", "method": {"name": "r²SCAN+rVV10", "program": "dft", "known_error": "In our tests on 74 crystals, 83 quadrupole couplings of various elements lay typically 10% from the measured ones, and within 25% four times in five, though small ones can be far off."}, "notes": ["The gradients are for atoms at rest. Vzz is the tensor's principal value of largest size. A coupling is the size of eQVzz/h, for the isotope's tabulated quadrupole moment Q (Stone, IAEA, INDC(NDS)-0833, 2021). A site's number counts its element's sites in the structure's order.", "Spin–orbit coupling is left out, which can move the gradients at and beside Pb and I. In our tests it moved some heavy elements' by next to nothing, and Bi's in Bi₂Se₃ by over half.", "We haven't compared a gradient at Pb with measurement, so the known error doesn't cover it.", "The remaining notes are on the crystal's structure and ground state.", "Without spin–orbit coupling, the gap in r²SCAN+rVV10 of a halide of Tl or Pb is typically about 10% too narrow.", "With spin–orbit coupling a gap in r²SCAN+rVV10 is usually too narrow, so it needn't be nearer the real one than the gap without."], "values": {"sites": {"Pb": {"Vzz_1e21_V_per_m2": 1.54, "asymmetry": 0.0}, "I1": {"Vzz_1e21_V_per_m2": 1.28, "asymmetry": 0.0, "Vzz_axis": "along c", "isotope": "127I", "quadrupole_coupling_size_MHz": 21.4, "highest_NQR_line_MHz": 6.41}, "I2": {"Vzz_1e21_V_per_m2": 1.2, "asymmetry": 0.0, "Vzz_axis": "along c", "isotope": "127I", "quadrupole_coupling_size_MHz": 19.9, "highest_NQR_line_MHz": 5.98}}}, "structure": {"cell": {"a": 4.559, "c": 14.138}, "sites": [["Pb", "2b", "1/3", "2/3", 0], ["I", "2a", 0, 0, 0.1331], ["I", "2b", "1/3", "2/3", 0.3669]], "relaxed_in": "r²SCAN+rVV10", "starting_structure": "a measured one from the Crystallography Open Database"}, "ground_state": {"method": "r²SCAN+rVV10", "program": "dft", "energy_above_hull_meV_per_atom": 0, "magnetic_order": "none"}, "notes_on_the_results": {"notes": ["By Löwdin's projections, I1's p orbital along the axis of Vzz holds 1.76 electrons, and the two across it 1.75 each on average; I2's p orbital along the axis of Vzz holds 1.76 electrons, and the two across it 1.75 each on average. These counts move charge from anions to cations, so they compare only between sites with like neighbours, and to about 0.03 electron. In our tests an imbalance of under 0.2 electron followed the gradient poorly."]}, "run_times": {"this_property": ["r²SCAN+rVV10 single point with electric field gradients (6 atoms, 192 k-points): 17 s on 4 vCPUs (AMD EPYC).", "r²SCAN+rVV10 single point (6 atoms, 192 k-points): 23 s on 4 vCPUs (AMD EPYC).", "Together these used 2.7 vCPU-minutes."]}}